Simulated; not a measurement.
{"formula": "HfSi", "space_group": "Pnma", "property": "phonon spectrum", "method": {"name": "harmonic phonons by finite displacements in r²SCAN", "program": "The DFT code for the forces and phonopy 4.13 for the interpolation, with our own scripts for the force constants and sums", "known_error": "In our tests on crystals that r²SCAN makes metals without moments, the entropy at 298 K was typically 2% from the measured one and at worst 13% too low (13 crystals), the highest optical frequency at Γ, without any longitudinal shift, typically 4% and at worst 14% (14), and the zone's boundary wasn't tested."}, "notes": ["The force constants are from frozen waves at 8 distinct wavevectors, on a superlattice that is at least 7 Å across.", "The electrons are smeared by 0.15 eV, which weakens any anomaly that comes from the Fermi surface.", "On a superlattice under 10 Å across the displacements may be off by 5% or more, since it has few of the long waves on which they rest.", "The sums over the modes are given whether or not the crystal survives to each temperature, and leave out anharmonicity, thermal expansion and the electrons' part.", "The k-points can move a metal's low modes far: in our tests a denser mesh raised one by half in one metal, and made a large imaginary one real in another.", "An instability that the Fermi surface causes between the calculated wavevectors could be missed, as could a weak one to a uniform strain.", "The Debye temperature is that of a Debye spectrum with the same mean frequency, and can lie far from the usual one, which rests on the sound waves.", "The dispersion's lines are in the reciprocal axes of the conventional cell, and run from Γ up to the wave that doubles the primitive cell. A point with * is interpolated, which is least sure for the lowest branches, and can make a real mode imaginary. On a superlattice under 10 Å across, a low mode with * can be off by half or more, as one was in our test of HfVGe.", "Wavevectors q are in the reciprocal axes of the conventional cell.", "The values leave out spin–orbit coupling."], "caution": "The crystal's structure or ground state is in some doubt; see the notes after the results.", "structure": {"cell": {"a": 6.872, "b": 3.766, "c": 5.229}, "sites": [["Hf", "4c", 0.1751, 0.25, 0.1256], ["Si", "4c", 0.0433, 0.25, 0.6392]], "relaxed_in": "r²SCAN", "starting_structure": "a measured one from the Crystallography Open Database"}, "values": {"has_imaginary_modes": false, "highest_frequency_cm-1": 420, "optical_frequencies_at_gamma_cm-1": [111, 114, 117, 126, 133, 135, 138, 145, 150, 297, 298, 300, 319, 323, 346, 351, 357, 372, 382, 406, 409], "frequencies_at_zone_boundary_cm-1": {"q = (1/2, 0, 0)": [74, 74, 88, 88, 104, 104, 127, 127, 129, 129, 142, 142, 301, 301, 310, 310, 340, 340, 352, 352, 382, 382, 411, 411], "q = (0, 0, 1/2)": [86, 86, 94, 94, 126, 126, 134, 134, 139, 139, 144, 144, 296, 296, 308, 308, 330, 330, 352, 352, 384, 384, 409, 409], "q = (1/2, 0, 1/2)": [97, 97, 110, 110, 116, 116, 117, 117, 145, 145, 147, 147, 295, 295, 311, 311, 336, 336, 346, 346, 384, 384, 408, 408], "q = (0, 1/2, 1/2)": [108, 108, 124, 124, 124, 124, 136, 136, 146, 146, 149, 149, 298, 298, 310, 310, 334, 334, 357, 357, 411, 411, 416, 416], "q = (0, 1/2, 0)": [111, 111, 112, 112, 121, 121, 130, 130, 144, 144, 147, 147, 298, 298, 311, 311, 334, 334, 359, 359, 410, 410, 413, 413], "q = (1/2, 1/2, 0)": [114, 114, 114, 114, 125, 125, 125, 125, 146, 146, 146, 146, 307, 307, 307, 307, 345, 345, 345, 345, 413, 413, 413, 413], "q = (1/2, 1/2, 1/2)": [125, 125, 125, 125, 130, 130, 130, 130, 145, 145, 145, 145, 303, 303, 303, 303, 344, 344, 344, 344, 413, 413, 413, 413]}, "dispersion_cm-1": {"(ζ, 0, 0)": {"ζ = 0": [0, 0, 0, 111, 114, 117, 126, 133, 135, 138, 145, 150, 297, 297, 300, 319, 323, 346, 351, 357, 372, 382, 406, 409], "ζ = 1/8*": [19, 24, 31, 110, 113, 119, 125, 128, 136, 138, 144, 149, 298, 299, 300, 318, 325, 347, 350, 357, 373, 382, 407, 410], "ζ = 1/4*": [38, 47, 60, 102, 116, 118, 121, 122, 135, 138, 143, 145, 298, 301, 302, 317, 329, 348, 348, 356, 376, 383, 409, 411], "ζ = 3/8*": [57, 68, 84, 90, 104, 115, 121, 125, 131, 134, 142, 142, 300, 301, 306, 314, 334, 344, 350, 354, 379, 383, 410, 411], "ζ = 1/2": [74, 74, 88, 88, 104, 104, 127, 127, 129, 129, 142, 142, 301, 301, 310, 310, 340, 340, 352, 352, 382, 382, 411, 411]}, "(0, ζ, 0)": {"ζ = 0": [0, 0, 0, 111, 114, 117, 126, 133, 135, 138, 145, 150, 297, 297, 300, 319, 323, 346, 351, 357, 372, 382, 406, 409], "ζ = 1/8*": [36, 43, 56, 115, 117, 121, 122, 130, 133, 137, 147, 148, 296, 300, 304, 317, 325, 345, 352, 358, 374, 384, 409, 412], "ζ = 1/4*": [68, 81, 101, 115, 123, 124, 124, 126, 131, 134, 144, 151, 295, 301, 312, 313, 328, 342, 354, 358, 382, 390, 415, 416], "ζ = 3/8*": [94, 108, 111, 117, 119, 121, 130, 135, 136, 137, 140, 153, 295, 305, 305, 316, 331, 338, 357, 359, 397, 401, 416, 418], "ζ = 1/2": [111, 111, 112, 112, 121, 121, 130, 130, 144, 144, 147, 147, 298, 298, 311, 311, 334, 334, 359, 359, 410, 410, 413, 413]}, "(0, 0, ζ)": {"ζ = 0": [0, 0, 0, 111, 114, 117, 126, 133, 135, 138, 145, 150, 297, 297, 300, 319, 323, 346, 351, 357, 372, 382, 406, 409], "ζ = 1/8*": [25, 25, 45, 110, 116, 119, 128, 133, 135, 136, 144, 150, 297, 298, 299, 318, 324, 344, 351, 357, 373, 383, 407, 410], "ζ = 1/4*": [48, 50, 85, 107, 120, 124, 130, 133, 133, 135, 144, 151, 297, 298, 300, 316, 325, 340, 351, 355, 377, 384, 407, 410], "ζ = 3/8*": [69, 73, 99, 105, 125, 126, 127, 134, 135, 139, 143, 150, 296, 296, 303, 312, 327, 335, 351, 353, 381, 385, 408, 410], "ζ = 1/2": [86, 86, 94, 94, 126, 126, 134, 134, 139, 139, 144, 144, 296, 296, 308, 308, 330, 330, 352, 352, 384, 384, 409, 409]}}, "density_of_states": {"bin_width_cm-1": 25, "percent_of_modes": [0, 0, 2, 5, 17, 25, 1, 0, 0, 0, 0, 7, 9, 11, 6, 6, 11]}, "mean_frequency_cm-1": 237, "mean_frequency_by_element_cm-1": {"Hf": 133, "Si": 341}, "debye_temperature_of_the_mean_frequency_K": 454, "widest_gap_cm-1": 139, "branch_groups": [{"branches": 12, "range_cm-1": [0, 153], "kinetic_energy_percent": {"Hf": 96}}, {"branches": 8, "range_cm-1": [292, 359], "kinetic_energy_percent": {"Si": 94}}, {"branches": 4, "range_cm-1": [372, 420], "kinetic_energy_percent": {"Si": 98}}], "zero_point_energy_meV_per_atom": 44.0, "vibrational_free_energy_meV_per_atom": {"50 K": 44, "100 K": 41, "200 K": 27, "298 K": 4, "600 K": -108, "1000 K": -315}, "vibrational_entropy_J_per_K_mol_atoms": {"50 K": 2.0, "100 K": 7.7, "200 K": 18.6, "298 K": 26.8, "600 K": 43.1, "1000 K": 55.6}, "isochoric_heat_capacity_J_per_K_mol_atoms": {"50 K": 5.0, "100 K": 11.8, "200 K": 19.2, "298 K": 22.0, "600 K": 24.1, "1000 K": 24.6}, "isochoric_specific_heat_at_298_K_J_per_g_K": 0.213, "mean_on_site_force_constant_N_per_m": {"Hf": 212, "Si": 199}, "rms_displacement_along_one_axis_at_298_K_Å": {"Hf": 0.056, "Si": 0.062}, "rms_displacement_along_one_axis_at_0_K_Å": {"Hf": 0.028, "Si": 0.044}, "rms_displacement_by_axis_at_298_K_Å": {"Hf": {"a": 0.057, "b": 0.057, "c": 0.054}, "Si": {"a": 0.064, "b": 0.059, "c": 0.063}}}, "ground_state": {"method": "r²SCAN", "program": "dft", "energy_above_hull_meV_per_atom": 0, "magnetic_order": "none"}, "notes_on_the_results": {"notes": ["The zone's boundary is listed only where a wave doubles the cell. The softest mode there has 88% of its kinetic energy on Hf and 12% on Si, and moves the atoms mostly along c.", "The remaining notes are on the crystal's structure and ground state.", "Learned potentials relaxed some other structures of this formula and put them higher, and DFT didn't calculate them, so one may still be lower."]}, "run_times": {"this_property": ["r²SCAN single point (8 atoms, 720 k-points): 21 s on 4 vCPUs (AMD EPYC).", "r²SCAN single point, 32 runs: from 29 s (8 atoms, 720 k-points) to 1.9 min (16 atoms, 360 k-points) on 16 vCPUs, summing to 36 min.", "phonopy, phonon spectrum and thermal properties from given force constants (8 atoms): 1 s on 4 vCPUs (AMD EPYC).", "phonopy, phonon density of states from given force constants (8 atoms): 1 s on 4 vCPUs (AMD EPYC).", "phonopy, phonon dispersion from given force constants (8 atoms): 1 s on 4 vCPUs (AMD EPYC).", "Together these used 9.7 vCPU-hours."]}}